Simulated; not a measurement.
{"formula": "Bi3O4Cl", "space_group": "C2/c", "property": "relaxed structure and ground state", "method": {"name": "BLYP", "program": "dft", "in_general": "The crystal is relaxed with density functional theory in a plane-wave PAW code, using BLYP, a GGA functional, with spin. DFT starts from a learned potential's guess (PET-MAD or PET-OMat) where that lies near the starting structure, and from the starting structure too where the guess goes far. A few collinear magnetic orders are tried wherever a moment survives, and the relaxation keeps the starting symmetry unless such an order lowers it. All this is at 0 K, for perfectly ordered crystals, without zero-point energy, spin–orbit coupling, a Hubbard U or long-range dispersion forces.", "caveats": ["Spin–orbit coupling, which is left out, may narrow this gap. In our tests on 266 insulators with bismuth, pooled over methods from PBE and r²SCAN to hybrids and G₀W₀, it took 0.45 eV off the gap in the median, and up to 1.7."]}, "values": {"volume_Å3_per_atom": 21.41, "density_g_per_cm3": 7.04, "formation_energy_eV_per_atom": -1.244, "band_gap_eV": 2.57, "least_direct_gap_eV": 2.62, "magnetic_order": "none"}, "structure": {"cell": {"a": 20.481, "b": 5.913, "c": 5.951, "beta": 108.13}, "sites": [["Bi", "4e", 0, 0.6904, 0.25], ["Bi", "8f", 0.1416, 0.196, 0.4588], ["O", "8f", 0.0633, 0.4251, 0.4897], ["O", "8f", 0.0909, 0.0441, 0.1185], ["Cl", "4c", 0.25, 0.25, 0]], "relaxed_in": "BLYP", "starting_structure": "a measured one from the Crystallography Open Database", "before_relaxation": {"space_group": "C2/c", "cell": {"a": 19.281, "b": 5.648, "c": 5.695, "beta": 105.65}, "sites": [["Bi", "4e", 0, 0.7075, 0.25], ["Bi", "8f", 0.1466, 0.2078, 0.4332], ["O", "8f", 0.0651, 0.4337, 0.4794], ["O", "8f", 0.0931, 0.0381, 0.1074], ["Cl", "4c", 0.25, 0.25, 0]]}}, "measured": ["Measured at an unlisted temperature: a = 19.281 Å, b = 5.648 Å, c = 5.695 Å and β = 105.65° (Zeitschrift für Kristallographie - New Crystal Structures 213, 695, 1998; COD 8101670). The relaxed volume is 14.7% larger. In the measured cell, the relaxed fractional coordinates put every atom within 0.21 Å of its measured place."], "notes_on_the_results": {"notes": ["Relaxed Bi₃O₄Cl: space group C2/c, 16 atoms in the primitive cell, 21.41 Å³ per atom, 7.04 g/cm³", "Neighbours: Bi1 has 6 O (2 at 2.24, 2 at 2.41 and 2 at 2.86 Å) [2 more O at 3.06 Å]. Bi2 has 3 O (2 at 2.15 and 1 at 2.16 Å), 4 Cl (2 at 3.31 to 3.41 and 2 at 3.92 to 4.03 Å) and 3 Bi (2 at 3.77 and 1 at 3.87 Å) [1 more O at 3.55 Å]. O1 has 3 Bi (1 at 2.15, 1 at 2.24 and 1 at 2.41 Å). O2 has 3 Bi (1 at 2.15, 1 at 2.16 and 1 at 2.86 Å, the nearest two 122° apart). Cl has 8 Bi (4 at 3.31 to 3.41 and 4 at 3.92 to 4.03 Å). The shortest Bi–Bi distance is 3.73 Å.", "Formation energy: −1.244 eV per atom, from rhombohedral Bi (space group R-3m), O₂ molecules and Cl₂ molecules.", "Magnetism: no moments survive from a start with parallel spins.", "Band gap (BLYP): 2.57 eV, indirect, from the zone-boundary point k = (0.5, 0.5, 0) to the zone-boundary point k = (1, 0, 0). The least direct gap is 2.62 eV, at the zone-boundary point k = (1, 0, 0). Spin–orbit coupling, which is left out, may narrow this gap. In our tests on 266 insulators with bismuth, pooled over methods from PBE and r²SCAN to hybrids and G₀W₀, it took 0.45 eV off the gap in the median, and up to 1.7. Here k is in the reciprocal axes of the conventional cell."]}, "run_times": {"this_calculation": ["BLYP single point (16 atoms, 36 k-points, spin-polarised): 14 s on 4 vCPUs (AMD EPYC).", "BLYP relaxation, 2 runs (16 atoms): 6 s (32 k-points, 2 steps) and 13 s (36 k-points, 9 steps) on 4 vCPUs (AMD EPYC).", "BLYP relaxation (16 atoms, 128 k-points, 2 steps): 8 s on 16 vCPUs (AMD EPYC).", "BLYP single point with band energies (16 atoms, 32 k-points, bands at 79 k-points): 8 s on 16 vCPUs (AMD EPYC).", "BLYP single point with band energies, 2 runs (16 atoms, 32 k-points): 7 s (bands at 15 k-points) and 8 s (bands at 32 k-points) on 4 vCPUs (AMD EPYC).", "Together these used 7.5 vCPU-minutes."]}}